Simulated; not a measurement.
{"formula": "Sc2NiCu", "space_group": "Fm-3m", "property": "optical response and colour of a metal", "method": {"name": "r²SCAN", "program": "dft", "known_error": "In our tests on 21 metals, its reflectance near 633 nm missed the measured one by 4 percentage points in the median, but by 19 to 28 in copper, TiN and AuAl₂, and in an earlier test by 38 in VN."}, "notes": ["The spectrum is that of independent particles, without local fields or spin–orbit coupling. The free electrons' damping isn't calculated, but taken as 0.1 eV. The transitions between bands are smeared by 0.1 eV, and their lifetimes, which would smooth peaks and dips, are left out.", "A reflectance is a flat surface's at normal incidence, and the colour is that of its mirror reflection in daylight. They and ε are means over polarisations. The film is free-standing and has that mean ε, and the sunlight is AM1.5G. The sphere is far smaller than the wavelength, and a value for a range is a mean over photon energy.", "r²SCAN puts the filled d bands of Cu too high, so any transitions from them begin too low, in a true metal by some tenths of an eV.", "The lowest plasmon is taken as the first energy at which ε₁ rises through zero with an ε₂ under 2, or under 5 if that zero is sharp. The strongest peak of energy loss can lie far higher. Over 8 eV ε₁ often grazes zero, so the plasmon can be many eV wide, and another zero could have counted. Its energy hasn't been tested against measurement."], "structure": {"cell": {"a": 6.381}, "sites": [["Sc", "8c", 0.25, 0.25, 0.25], ["Ni", "4a", 0, 0, 0], ["Cu", "4b", 0.5, 0.5, 0.5]], "relaxed_in": "r²SCAN", "starting_structure": "a calculated one from the Alexandria database"}, "values": {"unscreened_plasma_energy_of_free_electrons_eV": 5.65, "lowest_plasmon_eV": 13.29, "interband_onset_eV": null, "reflectance_percent": {"450 nm": 35, "550 nm": 38, "633 nm": 38, "650 nm": 40}, "permittivity_at_633_nm": {"ε1": -0.17, "ε2": 7.4}, "interband_ε2": {"0.5 eV": 49, "0.75 eV": 18, "1 eV": 10, "1.25 eV": 5.3, "1.5 eV": 4.5, "2 eV": 7.2, "3 eV": 8.6, "5 eV": 7.1}, "plasmonic_quality_−ε1/ε2_at_633_nm": 0.02, "colour_CIELAB": {"L*": 68, "a*": -3, "b*": 2, "C*": 4}, "sunlight_absorbed_by_an_opaque_piece_percent": 40, "daylight_through_a_10_nm_film_percent": 44, "absorption_of_a_small_sphere_in_water_um2_per_um3": {"400 to 700 nm": 23, "700 to 1350 nm": 11}, "mean_interband_ε2_from_800_to_2500_nm": 14}, "ground_state": {"method": "r²SCAN", "program": "dft", "energy_above_hull_meV_per_atom": 5, "magnetic_order": "none"}, "notes_on_the_results": {"notes": ["The mean ε₁ first rises through zero at 1.97 eV, but with an ε₂ of 7.5 that is too damped to count as a plasmon. The lowest zero that is sharp, or has little loss, is the plasmon at 13.29 eV.", "Up to 8 eV, the mean ε₂ of the transitions between bands has a local peak of 14 at 4.0 eV. It is already over 1 at 0.3 eV, the lowest energy that is looked at, so no onset is given. A clear window, in which it stays under 1 just above the plasmon, is looked for only where the plasmon lies under 5 eV.", "Between 0.5 and 5 eV, a small sphere of it in water absorbs with its most prominent peak at 1.66 eV, where its cross-section for each volume is 27 μm² per μm³ and ε is −4.3 + 6.5i. By 5 eV that cross-section has risen further, to 69. The sphere's plasmon needs ε₁ near −3.5 and a small ε₂."]}, "run_times": {"this_property": ["r²SCAN single point with independent-particle optics (4 atoms, 1,024 k-points, 67 bands, k·p interpolation between the k-points): 20 s on 4 vCPUs (AMD EPYC)."]}}